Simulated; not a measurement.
{"formula": "Sr2CuPdO5", "space_group": "Cmc2_1", "property": "band gap", "method": {"name": "HSE06, without phonons or spin–orbit coupling", "program": "dft", "known_error": "In our tests on nine magnetic oxides of copper, HSE06's gap was always wider than the measured one, by 1.4 eV on average."}, "notes": ["Whether the gap is direct is judged in the zone of the magnetic cell, which is twice as large as the crystal's primitive cell and folds its bands.", "The remaining notes are on the crystal's structure and ground state.", "r²SCAN binds monovalent Cu in oxides too weakly against divalent Cu and the metal, by about 0.1 eV for each Cu atom in our test against measurement. So it makes Cu₂O unstable against CuO and Cu, though the real one is stable.", "Without a U, r²SCAN can turn an insulating oxide or halide with moments into a metal.", "r²SCAN can give a metal moments that are too large, or that the real one lacks, and can choose the wrong order."], "structure": {"cell": {"a": 3.34, "b": 14.664, "c": 9.581}, "sites": [["Sr", "4a", 0, 0.1194, 0], ["Sr", "4a", 0, 0.1215, 0.3972], ["Cu", "4a", 0, 0.4592, 0.2259], ["Pd", "4a", 0, 0.2148, 0.6922], ["O", "4a", 0, 0.0718, 0.672], ["O", "4a", 0, 0.2869, 0.0619], ["O", "4a", 0, 0.2896, 0.3235], ["O", "4a", 0, 0.3515, 0.6966], ["O", "4a", 0, 0.4948, 0.4139]], "relaxed_in": "r²SCAN", "starting_structure": "a calculated one from the Alexandria database"}, "values": {"band_gap_eV": 1.39, "gap_type": "indirect", "least_direct_gap_eV": 1.54, "sizes_of_the_largest_moments_within_atomic_spheres_μB": {"Cu": 0.65, "O": 0.13}}, "ground_state": {"method": "r²SCAN", "program": "dft", "energy_above_hull_meV_per_atom": 100, "band_gap_eV": 0.0, "magnetic_order": "antiferromagnetic"}, "notes_on_the_results": {"notes": ["The structure was relaxed as a metal's, since r²SCAN leaves it no gap."]}, "run_times": {"this_property": ["HSE06 single point with band energies, 2 runs (36 atoms, 45 k-points, spin-polarised): 3.2 min (bands at 12 k-points) and 3.9 min (bands at 13 k-points) on 32 vCPUs (AMD EPYC)."]}}